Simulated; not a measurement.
{"formula": "La4Rh3", "space_group": "I-43d", "property": "plasma frequency and Fermi velocity", "method": {"name": "r²SCAN", "program": "The DFT code and BoltzTraP2 26.3.1", "known_error": "In our tests on 28 metals, its plasma frequencies missed the measured ones by 13% in the median and were mostly too high, most of all in the magnets Fe and FeSn, at 1.7 and 2.6 times the measured."}, "notes": ["BoltzTraP2 interpolated the bands from 1059 irreducible k-points. The sums over the Fermi surface are at 300 K, without spin–orbit coupling. The plasma frequency is Drude's, unscreened. All electrons are taken to have one mean free path λ, which isn't calculated. Correlations that make electrons heavier are left out."], "values": {"plasma_frequency_eV": 2.38, "rms_fermi_velocity_1e5_m_per_s": 2.54, "resistivity_times_mean_free_path_1e-16_ohm_m2": 25.2}, "structure": {"cell": {"a": 8.989}, "sites": [["La", "16c", 0.0535, 0.0535, 0.0535], ["Rh", "12a", 0.375, 0, 0.25]], "relaxed_in": "r²SCAN", "starting_structure": "a measured one from the Crystallography Open Database"}, "ground_state": {"method": "r²SCAN", "program": "dft", "energy_above_hull_meV_per_atom": 0, "magnetic_order": "none"}, "notes_on_the_results": {"notes": ["On their own k-mesh, these sums have 0.87 states per eV and atom at the Fermi level."]}, "run_times": {"this_property": ["r²SCAN single point with band energies, 2 runs (14 atoms, 5×5×5 k-mesh): 33 s (bands at 16 k-points) and 50 s (bands at 35 k-points) on 4 vCPUs (AMD EPYC).", "r²SCAN single point with band energies, 10 runs (14 atoms, 5×5×5 k-mesh): from 27 s (bands at 72 k-points) to 84 s (bands at 529 k-points) on 16 vCPUs (AMD EPYC), summing to 10 min.", "BoltzTraP2, band interpolation and Boltzmann transport, 6 runs (14 atoms, 6 bands): from 3 s (16 irreducible k-points) to 21 s (1,059 irreducible k-points) on 4 vCPUs (AMD EPYC), summing to 42 s.", "Together these used 2.8 vCPU-hours."]}}